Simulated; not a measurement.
{"formula": "KCuF5", "space_group": "Imma", "property": "refractive index and optical absorption", "method": {"name": "r²SCAN by independent particles, moved to HSE06's gap, without excitons, local fields, phonons or spin–orbit coupling", "program": "dft", "known_error": "We have no test on magnets, and in our tests on 54 other crystals with direct gaps over 1.2 eV, it missed the refractive index measured below the gap by 3% on average."}, "notes": ["The onsets share the error of HSE06's gap. In our tests on 44 magnetic insulators of 3d metals, HSE06 missed the measured gap, mostly an edge of absorption, by 0.7 eV on average, and was usually too wide.", "Coordinates of k are in the reciprocal axes of the conventional cell.", "The remaining notes are on the crystal's structure and ground state.", "r²SCAN can choose the wrong magnetic order, or give one to a crystal that really has none."], "caution": "Some of these results are doubtful; see the notes after them.", "structure": {"cell": {"a": 7.479, "b": 7.638, "c": 7.424}, "sites": [["K", "4e", 0, 0.25, 0.4815], ["Cu", "4a", 0, 0, 0], ["F", "4e", 0, 0.25, 0.0277], ["F", "8f", 0.2354, 0, 0], ["F", "8h", 0, 0.0207, 0.7639]], "relaxed_in": "r²SCAN", "starting_structure": "a calculated one from the Alexandria database"}, "values": {"refractive_index_at_long_wavelengths": 2.12, "electronic_permittivity": 4.5, "refractive_index_at_589_nm": 3.05, "refractive_index_at_589_nm_by_polarisation": {"along a": 1.96, "along b": 4.5, "along c": 1.95}, "birefringence_at_long_wavelengths": 0.837, "birefringence_at_589_nm": 2.55, "abbe_number": null, "onset_of_direct_absorption_at_1_per_μm_eV": 2.37, "onset_above_band_gap_eV": 0.0, "onset_of_direct_absorption_at_10_per_μm_eV": 2.37, "direct_absorption_at_589_nm_per_μm": 0, "efficiency_of_an_ideal_solar_cell_0.5_μm_thick_by_direct_absorption_percent": 15.1}, "ground_state": {"method": "r²SCAN", "program": "dft", "energy_above_hull_meV_per_atom": 22, "magnetic_order": "antiferromagnetic"}, "notes_on_the_results": {"notes": ["Every transition is moved up by 1.46 eV, which makes the least direct gap 2.37 eV, as in HSE06. That is also its band gap.", "The transition across r²SCAN's least direct gap, at the zone-boundary point k = (0, 0.5, 0.5), is allowed: its Kane energy 2|p|²/m is 1.25 eV, as a mean over polarisations (0.00 along a, 3.7 along b and 0.03 along c).", "Up to 9 eV, the mean ε₂, smoothed by 0.1 eV, has 5 peaks, of which the lowest in energy and the most prominent are 17 at 2.4 eV, 2.9 at 3.2 eV, 2.9 at 3.9 eV and 6.0 at 5.3 eV.", "The mean index doesn't rise from 656 nm to 486, where it is 2.66 and 1.60, so it has no Abbe number.", "Sunlight (AM1.5G) offers 8.0 mA/cm² above the band gap of 2.37 eV, of which a film 500 nm thick on a mirror, with no reflection at its front, absorbs 8.0. With only the radiative loss of a perfect absorber with that gap, a film's efficiency would be 15.1%. That is as uncertain as the absorption near the edge.", "The shift exceeds the gap that it corrects, so the strength of the absorption near the edge is uncertain. Where that absorption is strong, the index is uncertain too, even at long wavelengths. In a magnet one shift for all transitions is crude, and those within an ion's own shell, which colour many such crystals, are missing.", "The remaining notes are on the crystal's structure and ground state.", "Without a U, the gap in r²SCAN of a compound with moments on an open d shell can be several times too narrow."]}, "run_times": {"this_property": ["HSE06 single point with band energies (14 atoms, 32 k-points, bands at 3 k-points, spin-polarised): 65 s on 16 vCPUs (Intel Xeon).", "r²SCAN single point with independent-particle optics (14 atoms, 192 k-points, 48-point k-mesh for the optics, 108 bands, k·p interpolation between the k-points, spin-polarised): 48 s on 16 vCPUs (Intel Xeon).", "r²SCAN single point with independent-particle optics (14 atoms, 192 k-points, 1 k-point for the optics, 19 empty bands, spin-polarised): 34 s on 16 vCPUs (Intel Xeon).", "Together these used 39 vCPU-minutes."]}}